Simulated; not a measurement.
{"material": "amorphous SiO₂/largely crystalline HfO₂ with an oxide layer of 50% Pa and 50% Ti, at 3.6×10¹⁴ cations/cm²", "family": "thinner and thicker dipole layers between amorphous silica and largely crystalline hafnia", "design": {"dopant": "Pa", "codopant": "Ti", "share": 50, "cations": 4}, "added_cations_1e14_per_cm2": {"Pa": 1.81, "Ti": 1.81}, "method": "Learned potentials made this structure. NEP89 quenched the two films, and PET-MAD relaxed them, and then, with every mass set to 25 u, melted the middle of the stack at 5000 K, held it at 3200 K for 4.5 ps, cooled it to 1400 K in 9 ps and then to 100 K, and relaxed it. r²SCAN at 500 eV (PAW, Γ point, dipole correction) then relaxed it for up to 12 steps, towards 0.12 eV/Å. Atoms tagged 0 stayed where the potentials put them, and those tagged 2 moved as one body. The undoped stacks' and crystalline oxides' values were calculated beforehand in the DFT code, with the same PAW files. A threshold shift is the vacuum step of a blank, which is the same stack with a layer of HfO₂, less this stack's. The blank's layer has as many cations as this one. What HSE06 adds to the blank is taken from a blank with eight. No cell was tested for whether bonds still join the silica to the hafnia.", "check_against_measurements": "At this dose the method failed its check. With La, Al and Y, mean shifts from the blank were 0.165 V off, where predicting no shift gives 0.166, though the three came out in the measured order. From the stack with no layer, which wasn't the check's zero, they were 0.05 V off. The measured values were interpolated or scaled from other doses, and the other elements and quantities are unchecked at this one. No measured shift was compared for Pa. Measured with Ti alone, in other stacks: about +0.25 V for 1 nm of its oxide (Maeng et al., Applied Physics Letters 96, 082905, 2010).", "limits": "There is no silicon channel, gate metal or fixed charge, and the layer was put at the interface by hand. The potentials have no explicit long-range electrostatics. PET-MAD's energies favour large dipoles more than r²SCAN's do, so it probably exaggerates differences between layers. The slab's free faces can set its gap. The melt's height is fixed by an assumed volume for each oxide, which the added thickness mostly repeats.", "note": "This is one small glass. Its step scatters from glass to glass by 0.6 to 1.2 V, depending on the layer, so only the mean of many is a prediction. A state's shares are as the DFT code divides it among the atoms, and another division would give other shares.", "zero_of_the_shifts": "The blank only adds HfO₂ to HfO₂, which should shift nothing, yet its vacuum step lies 0.21 ± 0.05 V from that of the stack with no layer, for an unknown cause. So the zero of these shifts is unsure by about that much, and those from the blank were mostly more negative than the measured ones. This layer's mean shift is negative from the blank and positive from the stack with no layer, so the calculation doesn't show which way it moves a threshold.", "threshold_shift_of_all_cells_V": {"mean": -0.113, "standard_error": 0.058, "cells": 128, "mean_from_the_stack_with_no_layer": 0.1}, "r2SCAN": {"vacuum_step_hafnia_less_silica_eV": -0.775, "slab_gap_eV": 3.272, "highest_filled_state_shares": {"O": 0.95, "Si": 0.0, "Hf": 0.05, "Pa": 0.01, "Ti": 0.0}, "lowest_empty_state_shares": {"O": 0.22, "Si": 0.03, "Hf": 0.01, "Pa": 0.0, "Ti": 0.74}, "threshold_shift_V": -0.82, "largest_force_left_eV_per_angstrom": 0.116, "dopants": {"Pa": {"effective_coordination_number": 6.49, "oxygen_bond_angstrom": 2.241, "share_of_its_oxygens_on_Si": 0.13, "share_of_its_oxygens_on_Hf": 1.0}, "Ti": {"effective_coordination_number": 3.88, "oxygen_bond_angstrom": 1.82, "share_of_its_oxygens_on_Si": 0.88, "share_of_its_oxygens_on_Hf": 0.25}}, "Si_O_Si_bridges": 41, "oxygens_on_one_Si": 14, "O_O_bonds": 0}, "structure_from_the_learned_potentials": {"cell_angstrom": [10.5, 10.5, 28.0], "elements": "O O Si O O O O O O Si Si O Si Si Si O O O Si O O O Si O O O Si Si O O Si O O O Si O Si O O Si O O O O O Si O Si O Si Si O O Si Si Si O O O O O Si O O O O Si Si O O O O Hf O O Hf Hf O O Hf O O O Hf O O O O O O O O O Hf O O O Hf Hf O O Hf O Hf O O Hf O Hf O Hf O O O Hf O Hf Hf O O O O O Hf Hf O Hf Hf Hf Hf O O O O O O Hf O O O O Hf O O O O Pa Ti O O O O Pa Ti O O O", "tags": "0111101110000010111110111110000101101110001000100110001101101110110101012112212111112221121122221122211112222121211112222211211211111122112222221111111111111", "positions_angstrom": [[4.499, 5.243, 8.131], [1.964, 2.629, 9.816], [10.231, 4.035, 13.979], [0.87, 4.549, 16.786], [6.393, 9.2, 11.075], [5.368, 9.921, 7.961], [0.139, 2.653, 14.782], [8.009, 2.322, 11.173], [8.171, 7.07, 11.106], [0.792, 3.009, 8.782], [7.914, 2.068, 6.507], [8.447, 5.785, 8.64], [2.76, 0.124, 5.767], [0.438, 2.083, 5.997], [8.946, 6.925, 9.643], [2.792, 8.955, 5.353], [3.894, 4.09, 10.38], [0.037, 6.729, 9.834], [1.096, 6.528, 11.05], [8.444, 8.459, 9.228], [1.03, 9.708, 10.932], [0.823, 3.657, 5.612], [7.89, 8.685, 10.785], [5.991, 1.237, 9.948], [0.357, 7.048, 12.382], [10.319, 1.262, 11.925], [2.48, 3.662, 10.943], [3.788, 9.513, 8.154], [1.086, 4.467, 8.063], [6.609, 2.054, 5.502], [2.963, 7.455, 6.184], [5.38, 6.087, 10.812], [4.731, 3.863, 5.877], [0.805, 5.204, 14.139], [5.049, 4.917, 9.69], [4.02, 1.155, 5.348], [5.388, 6.177, 12.467], [2.4, 7.472, 10.825], [4.093, 7.934, 18.284], [8.201, 5.135, 7.183], [9.337, 1.757, 5.754], [6.716, 5.608, 6.614], [2.709, 2.9, 12.35], [8.079, 3.522, 7.211], [2.84, 0.066, 7.386], [6.01, 0.874, 8.376], [6.318, 3.876, 9.815], [5.057, 2.26, 6.034], [9.622, 5.495, 6.413], [9.586, 2.581, 11.322], [6.487, 2.557, 10.764], [3.342, 8.028, 7.661], [1.396, 0.926, 5.306], [5.08, 5.308, 6.602], [2.523, 9.096, 10.912], [0.227, 7.816, 13.797], [7.493, 1.018, 7.698], [3.413, 9.598, 12.169], [5.188, 7.699, 12.975], [1.676, 6.366, 6.201], [6.705, 5.674, 13.274], [6.145, 1.851, 13.659], [10.009, 3.01, 9.798], [4.261, 6.503, 5.804], [3.418, 9.632, 9.697], [1.556, 4.984, 11.097], [0.707, 5.04, 6.55], [10.379, 10.148, 11.992], [0.707, 1.94, 7.579], [4.153, 5.282, 13.116], [5.08, 1.998, 7.647], [5.696, 2.608, 12.218], [9.042, 4.692, 21.154], [3.941, 5.261, 16.664], [4.108, 10.415, 17.06], [3.79, 2.105, 22.26], [7.29, 2.106, 22.262], [3.692, 2.61, 17.031], [5.54, 6.054, 22.635], [0.367, 0.582, 18.562], [8.913, 10.45, 18.974], [1.829, 6.851, 17.382], [9.265, 6.811, 17.469], [0.289, 5.666, 18.367], [0.286, 8.828, 20.878], [9.043, 3.249, 22.684], [3.79, 8.827, 20.876], [6.997, 10.261, 16.965], [7.288, 2.47, 16.986], [3.794, 6.106, 20.676], [9.887, 3.745, 12.409], [0.248, 9.313, 17.412], [7.285, 8.826, 20.877], [9.035, 9.94, 21.162], [7.288, 6.107, 20.676], [9.036, 0.806, 22.634], [2.059, 4.975, 19.121], [2.102, 5.688, 15.615], [5.538, 9.944, 21.165], [7.295, 3.577, 20.868], [2.039, 3.247, 22.678], [7.07, 0.982, 18.554], [9.111, 0.056, 15.515], [5.448, 3.592, 17.093], [1.479, 7.602, 14.837], [0.291, 6.108, 20.675], [5.543, 4.694, 21.153], [5.539, 0.809, 22.641], [0.287, 7.351, 22.265], [5.558, 10.214, 19.064], [3.789, 7.352, 22.264], [7.002, 7.898, 15.674], [9.034, 8.495, 22.689], [5.533, 5.015, 18.835], [8.831, 2.022, 15.66], [2.165, 10.102, 19.004], [7.438, 5.987, 18.425], [0.289, 2.104, 22.258], [2.038, 6.052, 22.631], [3.793, 3.576, 20.866], [2.039, 0.805, 22.632], [0.286, 0.857, 20.675], [7.67, 1.956, 14.036], [5.5, 8.851, 17.157], [7.285, 7.351, 22.266], [1.757, 0.569, 16.088], [1.62, 2.535, 16.475], [2.038, 9.939, 21.16], [7.707, 6.084, 14.898], [3.664, 6.074, 18.496], [8.873, 4.412, 14.828], [5.488, 2.323, 18.735], [10.149, 1.957, 17.271], [1.832, 2.056, 18.506], [3.796, 0.857, 20.677], [2.038, 8.495, 22.687], [3.724, 1.166, 18.57], [9.054, 4.818, 19.038], [7.286, 0.857, 20.678], [0.291, 3.577, 20.864], [5.536, 8.498, 22.694], [2.042, 4.691, 21.153], [9.039, 6.054, 22.633], [5.541, 3.251, 22.679], [9.337, 7.419, 14.576], [5.228, 2.78, 14.683], [8.753, 8.857, 16.606], [3.821, 3.577, 13.63], [4.045, 8.318, 15.724], [6.866, 5.23, 16.577], [8.898, 9.649, 11.583], [6.956, 7.843, 18.252], [2.363, 9.088, 16.586], [5.188, 9.406, 12.457], [2.681, 3.718, 14.975], [0.241, 9.424, 13.413], [5.661, 0.3, 13.541]]}, "structure_after_r2SCAN": {"cell_angstrom": [10.5, 10.5, 28.0], "elements": "O O Si O O O O O O Si Si O Si Si Si O O O Si O O O Si O O O Si Si O O Si O O O Si O Si O O Si O O O O O Si O Si O Si Si O O Si Si Si O O O O O Si O O O O Si Si O O O O Hf O O Hf Hf O O Hf O O O Hf O O O O O O O O O Hf O O O Hf Hf O O Hf O Hf O O Hf O Hf O Hf O O O Hf O Hf Hf O O O O O Hf Hf O Hf Hf Hf Hf O O O O O O Hf O O O O Hf O O O O Pa Ti O O O O Pa Ti O O O", "tags": "0111101110000010111110111110000101101110001000100110001101101110110101012112212111112221121122221122211112222121211112222211211211111122112222221111111111111", "positions_angstrom": [[4.499, 5.243, 8.131], [1.962, 2.602, 9.796], [10.355, 4.012, 13.835], [0.978, 4.511, 16.504], [6.375, 9.222, 10.92], [5.368, 9.921, 7.961], [0.256, 2.604, 14.593], [8.011, 2.317, 11.104], [8.196, 7.131, 11.042], [0.792, 3.009, 8.782], [7.914, 2.068, 6.507], [8.447, 5.785, 8.64], [2.76, 0.124, 5.767], [0.438, 2.083, 5.997], [8.968, 6.956, 9.584], [2.792, 8.955, 5.353], [3.949, 4.021, 10.342], [0.062, 6.755, 9.732], [1.117, 6.525, 10.946], [8.452, 8.466, 9.121], [1.033, 9.722, 10.811], [0.823, 3.657, 5.612], [7.882, 8.723, 10.664], [5.966, 1.263, 9.939], [0.342, 7.022, 12.263], [10.34, 1.278, 11.825], [2.511, 3.65, 10.887], [3.788, 9.513, 8.154], [1.086, 4.467, 8.063], [6.609, 2.054, 5.502], [2.963, 7.455, 6.184], [5.342, 6.108, 10.761], [4.731, 3.863, 5.877], [0.969, 5.145, 13.916], [5.06, 4.917, 9.664], [4.02, 1.155, 5.348], [5.394, 6.192, 12.411], [2.414, 7.485, 10.757], [4.183, 7.803, 18.052], [8.201, 5.135, 7.183], [9.337, 1.757, 5.754], [6.716, 5.608, 6.614], [2.751, 2.886, 12.283], [8.079, 3.522, 7.211], [2.84, 0.066, 7.386], [6.01, 0.874, 8.376], [6.355, 3.912, 9.775], [5.057, 2.26, 6.034], [9.622, 5.495, 6.413], [9.582, 2.586, 11.244], [6.498, 2.591, 10.713], [3.342, 8.028, 7.661], [1.396, 0.926, 5.306], [5.08, 5.308, 6.602], [2.521, 9.104, 10.88], [0.219, 7.826, 13.653], [7.493, 1.018, 7.698], [3.38, 9.568, 12.173], [5.283, 7.735, 12.88], [1.676, 6.366, 6.201], [6.712, 5.601, 13.142], [6.241, 1.838, 13.569], [9.981, 3.02, 9.725], [4.261, 6.503, 5.804], [3.468, 9.649, 9.706], [1.611, 4.992, 10.976], [0.707, 5.04, 6.55], [10.369, 10.17, 11.855], [0.707, 1.94, 7.579], [4.134, 5.338, 13.081], [5.08, 1.998, 7.647], [5.721, 2.652, 12.179], [9.097, 4.555, 20.861], [4.042, 5.14, 16.432], [4.151, 10.244, 16.726], [3.846, 1.968, 21.967], [7.346, 1.969, 21.969], [3.751, 2.465, 16.786], [5.595, 5.917, 22.342], [0.438, 0.483, 18.209], [8.959, 10.318, 18.621], [1.918, 6.757, 17.162], [9.273, 6.637, 17.145], [0.344, 5.569, 18.085], [0.342, 8.691, 20.585], [9.098, 3.112, 22.391], [3.845, 8.69, 20.582], [7.003, 10.123, 16.683], [7.357, 2.345, 16.757], [3.85, 5.969, 20.383], [9.927, 3.767, 12.28], [0.26, 9.067, 17.242], [7.34, 8.689, 20.584], [9.09, 9.803, 20.868], [7.344, 5.97, 20.383], [9.091, 0.669, 22.341], [2.108, 4.846, 18.832], [2.267, 5.686, 15.358], [5.593, 9.807, 20.872], [7.35, 3.44, 20.575], [2.095, 3.11, 22.385], [7.104, 0.852, 18.277], [9.236, 0.026, 15.456], [5.514, 3.463, 16.837], [1.474, 7.605, 14.671], [0.346, 5.971, 20.382], [5.598, 4.557, 20.86], [5.594, 0.672, 22.348], [0.342, 7.214, 21.972], [5.586, 10.095, 18.779], [3.844, 7.215, 21.971], [6.984, 7.792, 15.45], [9.09, 8.358, 22.396], [5.598, 4.888, 18.589], [8.965, 1.973, 15.502], [2.237, 9.952, 18.69], [7.508, 5.868, 18.174], [0.344, 1.967, 21.965], [2.093, 5.915, 22.338], [3.848, 3.439, 20.573], [2.094, 0.668, 22.338], [0.342, 0.72, 20.382], [7.78, 1.919, 13.869], [5.534, 8.667, 16.838], [7.34, 7.214, 21.972], [1.64, 0.489, 16.182], [1.708, 2.521, 16.339], [2.093, 9.802, 20.866], [7.77, 6.02, 14.738], [3.733, 5.942, 18.254], [9.009, 4.404, 14.68], [5.535, 2.183, 18.466], [10.195, 2.047, 17.156], [1.926, 1.964, 18.35], [3.851, 0.72, 20.384], [2.093, 8.358, 22.394], [3.791, 1.015, 18.286], [9.119, 4.701, 18.759], [7.341, 0.72, 20.385], [0.346, 3.44, 20.571], [5.591, 8.361, 22.4], [2.097, 4.554, 20.86], [9.094, 5.917, 22.34], [5.596, 3.114, 22.386], [9.337, 7.436, 14.426], [5.35, 2.767, 14.614], [8.766, 8.783, 16.48], [3.933, 3.559, 13.495], [3.981, 8.025, 15.524], [6.909, 5.106, 16.349], [8.88, 9.723, 11.424], [7.068, 7.751, 17.976], [2.399, 8.955, 16.45], [5.188, 9.425, 12.324], [2.792, 3.652, 14.804], [0.217, 9.425, 13.258], [5.707, 0.305, 13.409]]}, "run_times": ["melt and quench of 2 cells with the learned potential PET-MAD, 64 runs (157 atoms): 2,881 to 5,072 s each on 4 vCPUs (AMD EPYC, Intel Xeon).", "r²SCAN relaxation, 128 runs (157 atoms): 194 to 1,286 s each on 16 vCPUs (AMD EPYC, Intel Xeon).", "HSE06 single point, 4 runs (157 atoms): 409 to 692 s each on 16 vCPUs (AMD EPYC)."]}